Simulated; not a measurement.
{"formula": "Nb2GaC", "space_group": "P6_3/mmc", "property": "electron–phonon coupling and superconductivity", "method": {"name": "Harmonic phonons and their coupling to the electrons by linear response in r²SCAN, without spin–orbit coupling, and then the isotropic Eliashberg equations, with an assumed μ* of 0.13, the conventional value (arXiv:cond-mat/9604124), which we take at the phonons' root mean square energy", "program": "dft", "known_error": "In our tests on 39 superconductors it gave 0.3 to 5.5 times the measured transition temperature, and typically 1.3 times, on 20 its λ was typically 1.5 times the value inferred from experiment, and a few metals that hardly superconduct, or don't, got transitions of up to 12 K."}, "notes": ["The mesh of phonons stands for a supercell 13 Å wide. The electrons' smearing of 0.4 eV, with which the phonons were calculated, can hide a weak charge-density wave.", "Our own script gets the gap at 0 K, which is Δ and not 2Δ, from the isotropic transition by Mitrović's fit, the coherence length from that gap, and the penetration depth from λ and the plasma energy, as means over directions for a crystal without defects."], "caution": "Some of these results are doubtful; see the notes after them.", "values": {"electron_phonon_coupling_lambda": 0.43, "lambda_by_the_element_that_moves": {"Nb": 0.24, "Ga": 0.14, "C": 0.05}, "three_lowest_branches_share_of_lambda_percent": 19, "most_strongly_coupled_share_of_the_zone_that_gives_half_of_lambda_percent": 44, "superconducting_temperature_K": 0.71, "superconducting_temperature_at_other_mu_star_K": {"0.10": 1.4, "0.16": 0.29}, "superconducting_temperature_anisotropic_K": 0.84, "superconducting_temperature_by_mcmillans_formula_K": 0.83, "superconducting_temperature_by_allen_and_dynes_formula_K": 0.84, "superconducting_gap_meV": 0.11, "london_penetration_depth_nm": 52, "coherence_length_nm": 690, "sommerfeld_coefficient_with_phonon_enhancement_mJ_per_K2_per_mol_of_formula_units": 6.0, "states_of_both_spins_at_fermi_level_per_eV_per_atom": 0.45, "plasma_energy_eV": 4.6, "root_mean_square_fermi_speed_1e6_m_per_s": 0.51, "coupling_weighted_logarithmic_mean_phonon_energy_meV": 23, "coupling_weighted_root_mean_square_phonon_energy_meV": 33, "lambda_times_mean_square_phonon_energy_meV2": 480, "phonon_energy_below_which_half_of_lambda_lies_meV": 22, "highest_phonon_energy_meV": 78}, "structure": {"cell": {"a": 3.139, "c": 13.551}, "sites": [["Nb", "4f", "1/3", "2/3", 0.59], ["Ga", "2c", "1/3", "2/3", 0.25], ["C", "2a", 0, 0, 0]], "relaxed_in": "r²SCAN", "starting_structure": "a calculated one from the Materials Project"}, "ground_state": {"method": "r²SCAN", "program": "dft", "energy_above_hull_meV_per_atom": 0, "magnetic_order": "none"}, "notes_on_the_results": {"notes": ["The anisotropic transition temperature is from equations that let the gap vary over the Fermi surface, and follow the density of states away from the Fermi level. At a quarter of that temperature, the middle 90% of the states at the Fermi level have gaps of 0.082 to 0.152 meV, a spread of 59% of their mean. With a transition under 1 K, that spread is unsure, and isn't among the values.", "With an eighth of the points on the mesh for the Fermi surface, λ comes out 3% lower, and the transition 0.1 K lower. The full mesh's density of states is within 3% of the converged one. The phonons' own mesh wasn't refined. The phonons were calculated directly at only some of the wavevectors that would double the primitive cell, so an instability there could be missed. They are only interpolated at q = (0, 0, 0.5) and q = (0.5, 0, 0.5) in the reciprocal axes of the cell that is given."]}, "run_times": {"this_property": ["r²SCAN single point, 2 runs (8 atoms): 6 s (128 k-points) and 11 s (1,024 k-points) on 4 vCPUs (AMD EPYC).", "r²SCAN relaxation (8 atoms, 432 k-points, 3 steps): 9 s on 4 vCPUs (AMD EPYC).", "r²SCAN DFPT electron–phonon coupling with its ground state, Boltzmann resistivity and Eliashberg equations (8 atoms, 432 k-points, 16-point q-mesh, 8,192-point fine k- and q-mesh): 19 min on 60 vCPUs (Intel Xeon).", "Together these used 19 vCPU-hours."]}}